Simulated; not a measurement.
{"formula": "Ca2Mg3Ni2", "space_group": "C2/m", "property": "relaxed structure and formation energy", "method": {"name": "r²SCAN", "program": "dft", "known_error": "On alloys and other crystals with few anions or none in our tests, it missed measured formation enthalpies by 0.05 eV per atom and volumes by 1.5% on average. Its competing phases and elements may have used any of our builds. Put on one zero, their energies agreed within 0.13 meV per atom in nine of ten, but about one magnetic run in fifty ended in another state."}, "notes": ["A learned potential took the relaxation's first steps, and DFT finished it. No distortion of lower symmetry was looked for, except any that an order of spins or orbitals brings, so the crystal may be unstable against one.", "The hull is built from a list of measured and predicted phases of these elements, in the same method. Most of those were relaxed by a learned potential and then loosely by DFT, which in a few left the potential's cell as it was.", "In our tests the cohesive energies of 22 transition metals missed by 0.4 eV per atom on average, and a compound carries its elements' errors in proportion.", "The states at the Fermi level are averaged over about 0.1 eV.", "A label such as Mg1 counts that element's sites, in the structure's order.", "The formation energy is relative to fcc Ca, hcp Mg and ferromagnetic fcc Ni.", "Our list of phases has no other structure of this formula, so none was compared."], "structure": {"cell": {"a": 10.425, "b": 4.165, "c": 7.586, "beta": 114.38}, "sites": [["Ca", "4i", 0.355, 0, 0.2105], ["Mg", "2a", 0, 0, 0], ["Mg", "4i", 0.1411, 0, 0.4366], ["Ni", "4i", 0.3647, 0, 0.7984]], "relaxed_in": "r²SCAN", "before_relaxation": {"source": "a calculated one from the Alexandria database", "space_group": "C2/m", "cell": {"a": 10.512, "b": 4.165, "c": 7.616, "beta": 114.29}, "sites": [["Ca", "4i", 0.3548, 0, 0.2096], ["Mg", "2a", 0, 0, 0], ["Mg", "4i", 0.1391, 0, 0.4372], ["Ni", "4i", 0.3611, 0, 0.7959]]}}, "values": {"formation_energy_eV_per_atom": -0.082, "energy_above_hull_meV_per_atom": 55, "cohesive_energy_eV_per_atom": 2.74, "band_gap_eV": 0.0, "states_at_fermi_level_per_eV_per_atom": 0.57, "unenhanced_sommerfeld_coefficient_mJ_per_K2_per_mol_of_atoms": 1.34, "density_g_per_cm3": 2.99, "volume_Å3_per_atom": 21.43, "magnetic_order": "none", "dimensions_of_bonding": 3, "is_polar": false, "nearest_neighbours_Å": {"Mg–Ni": 2.62, "Ca–Ni": 2.95}, "neighbours": {"Ca": "4 Ni (1 at 2.95, 2 at 3.08 and 1 at 3.17 Å), 8 Mg at 3.33 to 3.46 Å and 2 Ca at 3.68 Å", "Mg1": "4 Ni at 2.62 Å, 2 Mg at 3.02 Å and 6 Ca (4 at 3.34 and 2 at 3.37 Å) [icosahedron]", "Mg2": "3 Ni (2 at 2.73 and 1 at 2.77 Å), 4 Mg (2 at 2.94, 1 at 3.02 and 1 at 3.45 Å) and 5 Ca (1 at 3.33, 2 at 3.38 and 2 at 3.46 Å)", "Ni": "5 Mg (2 at 2.62, 2 at 2.73 and 1 at 2.77 Å), 4 Ca (1 at 2.95, 2 at 3.08 and 1 at 3.17 Å) and 1 Ni at 3.19 Å"}, "lowest_mixture_of_other_formulas": [{"formula": "CaMg2", "space_group": "P6_3/mmc", "share_of_atoms": 0.514, "formation_energy_eV_per_atom": -0.131, "structure_is_from": "the Materials Project"}, {"formula": "MgNi2", "space_group": "P6_3/mmc", "share_of_atoms": 0.257, "formation_energy_eV_per_atom": -0.167, "structure_is_from": "the Materials Project"}, {"formula": "CaNi", "space_group": "R-3m", "share_of_atoms": 0.229, "formation_energy_eV_per_atom": -0.114, "structure_is_from": "Alexandria"}], "energy_above_that_mixture_meV_per_atom": 55}, "notes_on_the_results": {"notes": ["The relaxed crystal is itself among the listed phases, one from Alexandria.", "No lower state came from starting with parallel or opposed spins."]}, "run_times": {"relaxation_and_ground_state": ["The learned potential PET-OMat, first guess at the structure, which DFT may not use (7 atoms): 9 s on 4 vCPUs (AMD EPYC).", "r²SCAN single point, 9 runs (7 atoms): from 9 s (240 k-points, light settings) to 27 s (576 k-points) on 4 vCPUs (AMD EPYC), summing to 2.4 min.", "r²SCAN single point, 4 runs (14 atoms, 120 k-points, spin-polarised, light settings): 11 to 19 s each on 16 vCPUs (AMD EPYC), summing to 56 s.", "r²SCAN relaxation (7 atoms, 288 k-points, 5 steps): 10 s on 16 vCPUs (AMD EPYC).", "r²SCAN single point with band energies (7 atoms, 288 k-points, bands at 424 k-points): 13 s on 16 vCPUs (AMD EPYC).", "Together these used 31 vCPU-minutes."]}}